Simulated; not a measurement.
{"formula": "InAl2As3", "space_group": "Cc", "property": "point defect", "of": {"defect": "Mg on Al's site", "site": ["Al", "4a", 0.0007, 0.2534, 0.5007]}, "method": {"name": "r²SCAN+rVV10 supercell at one k-point, searched from several starting structures in PBEsol, corrected for its size, and set against HSE06's band edges", "program": "VASP 6.6.1, with our DFT code for the band edges and the permittivity, and pydefect 0.10.1 for the correction", "known_error": "Twenty-four acceptors' levels were 0.26 eV from measured ones on average, and mostly too deep; formation energies were 0.5 eV off for Schottky and Frenkel pairs, nearly all in halides, and a like calculation of neutral oxygen vacancies was 0.8 eV off."}, "notes": ["Charges from +1 to −1 were calculated, in a supercell of 48 atoms whose images lie 10.8 Å apart. There, at one mean-value k-point, away from Γ, VASP relaxed seven defect structures with PBEsol, and then, with r²SCAN+rVV10, the best at each charge that the defect held. A relaxation stops, often at its first step in the second functional, once it is predicted to gain under 4 meV more in the first or 8 meV in the second, and that gain is counted. One that runs out of steps may have up to 50 meV left. The size correction (after Kumagai and Oba) uses a static permittivity of 11.4 to 11.6 by axis. Of two sites it is on the one that is lowest at a charge of −1, by 0.06 eV in PBEsol. Its other charges were started only there, and on another site its levels may differ.", "Only the nearest neighbours are listed, so longer bonds may be left out.", "The remaining notes are on the crystal's structure and ground state.", "The gap in r²SCAN+rVV10 is typically 20 to 30% too narrow, by our tests."], "values": {"host_band_gap_eV": 2.04, "stable_charges": [0, -1], "transition_levels": [{"charges": "0/-1", "above_valence_band_eV": 0.04, "below_conduction_band_eV": 1.99, "kind": "shallow acceptor"}], "formation_energy_with_fermi_level_at_valence_band_top_eV": {"0": 1.24, "-1": 1.28}, "formation_energy_with_fermi_level_in_mid_gap_eV": 0.26, "growth_for_these_energies": {"favours_the_defect": "most", "chemical_potentials_from_elements_at_0_K_eV": {"Mg": -1.26, "Al": -1.15}, "in_equilibrium_with": ["solid InAlAs₂ from Alexandria", "solid Mg₃As₂ from the Materials Project", "solid MgAs₄ from the Materials Project"]}}, "structure": {"cell": {"a": 7.094, "b": 12.304, "c": 7.09, "beta": 109.35}, "sites": [["In", "4a", 0, 0.0862, 0], ["Al", "4a", 0.0007, 0.2534, 0.5007], ["Al", "4a", 0.0006, 0.4172, 1], ["As", "4a", 0.1075, 0.4178, 0.3675], ["As", "4a", 0.1329, 0.2605, 0.8693], ["As", "4a", 0.1367, 0.0926, 0.3901]], "relaxed_in": "r²SCAN+rVV10", "starting_structure": "a calculated one from the Alexandria database"}, "ground_state": {"method": "r²SCAN+rVV10", "program": "our DFT code", "energy_above_hull_meV_per_atom": 3, "magnetic_order": "none"}, "notes_on_the_results": {"notes": ["Aligned by the mean electrostatic potential, HSE06's valence-band top lies 0.20 eV below r²SCAN+rVV10's, and its conduction-band bottom 0.10 eV above r²SCAN+rVV10's, whose gap is 1.74 eV with the supercell's settings. Unless it is said below, a deep level stays put while those edges move, so its depth changes by that edge's shift.", "The level (0/−1) is shallow: no deeper state of its hole was found by a search that began in PBEsol, and a hydrogen-like model with a calculated band mass of 0.42 free-electron masses binds it by roughly 0.043 eV.", "At a charge of −1, it has 4 As at 2.54 Å, where Al had 4 As at 2.44 to 2.47 Å.", "These energies put the crystal 3 meV per atom above its competing phases of other formulas, which is within the functional's error, so it is taken as level with them, which narrows the chemical potentials' range or fixes them.", "With the Fermi level less than 0.76 eV below the conduction-band bottom its energy is below zero, so it would form until it had pushed the Fermi level back."]}, "run_times": {"this_property": ["Our DFT code, r²SCAN single point, 2 runs (12 atoms): 22 s (36 k-points) and 24 s (135 k-points) on 4 vCPUs.", "Our DFT code, r²SCAN single point with band energies, 3 runs (12 atoms): from 26 s (4×4×4 k-mesh, bands at 4 k-points) to 30 s (36 k-points, bands at 64 k-points) on 4 vCPUs (Intel Xeon), summing to 83 s.", "Our DFT code, HSE06 single point with band energies (12 atoms, 36 k-points, bands at 2 k-points): 85 s on 16 vCPUs (AMD EPYC).", "Our DFT code, r²SCAN DFPT Γ-point phonons, permittivity and Born charges with their ground state (12 atoms, 60 k-points, 6×6×6 k-mesh for the density and further k-points of its own for the field's response): 10 min on 4 vCPUs (Intel Xeon 6975P-C).", "pydefect, finite-size charge corrections, 6 runs: 2 to 3 s each on 4 vCPUs, summing to 14 s.", "Its runs, timed or not, include those on the perfect crystal, and any on an element, but not those behind its hull of competing phases."]}}